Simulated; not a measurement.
{"film": "amorphous InGaZnO₄ (cooled at 3 K/ps)", "defect": "a proton", "series": "Protons in whole cells of amorphous In–Ga–Zn oxides, from film to film", "method": "Plane-wave PAW DFT in our DFT code, at the one k-point (¼, ¼, ¼) and at the film's own fixed lattice. r²SCAN found the structures, with the middle of a smooth cutoff at 330 eV in the searches and then at 540 eV. HSE06, DD-PBE0 and HISS are single points at those structures, at 510 eV. DD-PBE0 has 1/ε∞ = 0.275 of exact exchange, by the film's calculated ε∞, and HISS is a double range-separated hybrid. An even number of electrons was relaxed without spin, and then tested for a lower magnetic state in r²SCAN, but not in the hybrids. \"HSE06, relaxed\" has each structure converged again in HSE06. The search alone was at the k-point (½, ½, ½). A site is named by the metals about its O in the perfect film. The proton was relaxed from three starts on every O, and from more on the lower ones, with no anneal of the film. The hydride was relaxed in holes throughout the cell, and again about the lowest. A minimum or a hop wasn't kept if its atoms that move over 0.5 Å are 20 or more, and form a chain across the cell, and so join their own images. A glass can relax for good when it's disturbed. So at low or limiting minima the defect was undone and the film relaxed, and any gain of over 0.05 eV was added back there, and at each minimum that is nearer to that film than to the first. That test can miss a gain, so a low site may still owe some of its depth to one. It can also find a gain that a form hadn't taken, which puts that form too high. At −1, H was also searched throughout the cell as a hydroxyl beside two electrons that metals trap, mostly by drawing two metals together as the O between them made way. That search was at (¼, ¼, ¼), and passed over any form whose undoing left the glass itself lower. Each such form has its own correction for images. It had no hops, so how fast it arises is unknown. Hops between those minima were then tried in rounds, the likeliest to carry the flow first, by nudged elastic bands or from guessed saddles, and each saddle was converged and relaxed down both sides. It gets the lesser of their gains, and lies no lower than either. A converged elastic band also joins its own ends, at its top, and a low one that failed to was run longer, with twice the images. A band can step over a narrow saddle or a gain, or pass through a minimum or a hop that spans the cell, and so may join its ends too low. The search paired only minima whose O lie within 3.5 Å in the perfect film, and tried at most two hops between two O. But the film can shift two O together, so a last stage also allowed pairs whose O lie further apart, and any hop that was guessed to be low. It tried those that were likely to lower the way across, in up to six rounds. The long-range barrier is the top of the lowest way that was found from a site to its own periodic image, over the cell's lowest site, without the zero-point energy. The diffusivity D is that of one defect in equilibrium on the whole periodic network, as the mean of three axes. The search aims at the lowest way in any direction, so D is often that of one channel, which repeats from cell to cell. Rates are from harmonic transition-state theory with quantum modes and no thermal expansion, times Skodje and Truhlar's tunnelling factor for a parabolic barrier. A prefactor is one saddle's rate divided by exp(−barrier/kT), so it includes the zero-point energy, which the barrier leaves out. Every method's rate has r²SCAN's prefactor, in which any other mode within 15 cm⁻¹ of zero counts as 15. The modes are the whole cell's, at the search's settings. A site's share of the time includes its vibrations' free energy, and a rate from the lowest site counts only for that site's share. Only the sites and saddles that matter most were converged at 540 eV, and have their own hybrids and modes. The rest keep the search's energies, moved as those moved on average, though a hybrid can reorder them by a few tenths of an eV. A linear fit of ours, of the hybrids' energies to interatomic distances, then picked any further minima of charge +1 that a hybrid might put under the lowest, and up to three of those were converged too. One was passed over if it lay in another relaxed film, or if its own or a neighbour's undoing showed a gain in r²SCAN, or by that fit one of over half its depth in a hybrid. No value is the fit's. It also picked saddles to converge, where their assumed heights made a hybrid's way across seem too low or too high. A step's free energy is never taken as lower than that of either end. Where unconverged minima more than halved D in that way, the weightiest were converged too. A missed hop would make D too low, and a missed deeper site too high. A real film also has rarer and deeper sites than one cell, and other defects that trap, so fewer defects should move more slowly there. A formation energy has the Fermi level at the same method's conduction edge, with the atoms at rest, counts O from ½O₂ and H from ½H₂, and has Kumagai and Oba's correction for a charge's images, as the mean over the cell's converged structures at that charge. The level is the Fermi level at which the lowest forms that were found at the two charges tie, wherever they lie in the cell. It's counted from that edge, so one in the gap is negative. D at the edge is for the Fermi level at the conduction edge, if the proton freely becomes the cell's lowest hydride or, where that was searched, its lowest hydroxyl beside two trapped electrons, which are assumed not to move. It counts H's own three modes in each. A hydride can in fact hop, which may raise it by several decades where the (+1/−1) level is in the gap, while a lower form at −1 would lower it. In, Ga and Zn count as bonded to O within 2.65, 2.35 and 2.5 Å, and to H within 2.45, 2.2 and 2.25. A bond to O is broken or made if it passes that by 0.15 Å on both sides.", "film's_making": "The film is modelled by 8 cubic, periodic and stoichiometric cells of 168 atoms, with no surface and no hydrogen of their own. A learned potential cooled each from a melt, at 3 K/ps from 1,900 to 700 K, at no pressure. r²SCAN relaxed the cells to zero pressure, though a cube keeps a shear stress of about 1 GPa, and aged them: it put a vacancy (neutral, and +2) or a proton at each O, or a hydride beside each metal atom, relaxed, undid that and relaxed again, and kept any form that was over 0.04 eV lower with no O–O or metal–metal bond. A wider search can still find lower ones. A sputtered or ALD film isn't made so, and its structure may differ.", "known_errors": "In six cells of different compositions, r²SCAN's search went on with more starts at every O and about 70% more hops, but within its limits on which minima it pairs. That moved the barrier by at most 0.04 eV (3%), and D at 300 °C by at most 0.4 of a decade. An anneal by a learned potential, of 32 ps at up to 900 K, then led to a deeper site in two, by 0.12 and 0.18 eV (9 and 15% of the barrier, and about a decade in D), or in all six, by up to 0.5, if changes that span the cell count. In 14 cells the lowest site and the two weightiest saddles were converged again in a cell eight times as large, in r²SCAN at the lower cutoff and with no new search. The heights of 27 saddles moved by 0.12 eV (root mean square; 9% of the mean barrier), and by up to 0.3, while 1 didn't converge. None of those cells was of lowered density. Some of a site's depth in a hybrid may be a gain of the film's that r²SCAN lacks. The remaining tests were of single hops in such films. At the full cutoff and with opposite finite differences, 12 hops' r²SCAN prefactors moved by 0.08 of a decade (root mean square; 20%), but the harmonic approximation itself wasn't tested. At the same structures, 31 r²SCAN barriers differed in VASP by 0.05 eV (root mean square; 6%). Against the RPA at the same structures, 36 barriers of defects with H were on average 12% lower in r²SCAN, and 7 to 8% in HSE06 and DD-PBE0, while HISS's scattered by 12%. For 24 of bare vacancies, the root mean square difference was 5% in HSE06 and DD-PBE0, 10% in r²SCAN and 14% in HISS.", "lab_check": "For H⁺ in crystalline In₂O₃, HSE06's diffusivity at 450 °C was 6 times the measured one, within our bar of 30 times, but its activation energy was 44% (0.21 eV) too high, which misses our bar of 25%. In amorphous InGaZnO₄, HSE06's diffusivity (a geometric mean of eight cells) was off from four measured ones by a factor of 12 (from the logarithms' root mean square), within the bar of 30, being about 12 times too low at 100 °C and 19 times too high at 400. Its activation energy was 54% (0.44 eV) over the slope through those four, which misses the bar of 25%, and the other methods' were 46 to 68% over. The search was widened after the first comparison, in which HSE06 had a factor of 14 and 61%. The four are from one study, by way of a later paper's figure, of films rich in H whose ratio we took to be 1:1:1, and don't lie on one line: deuterium's slope up to 200 °C is 0.89 eV, and H's from 300 °C is 1.29. In crystalline ZnO, where we set no bar as measured slopes disagree, HSE06's diffusivity at 300 °C was about 85 times two measured ones, which traps may lower. Models of films' anneals and transistors' drift that were built on like calculations have missed their tests against measurements.", "cell": {"name": "cell 7", "atoms": "In24 Ga24 Zn24 O96", "side_Å": 12.9, "film's_density_g/cm³": 5.88, "defects_per_cm³": "5e+20"}, "search": "432 relaxations and 364 tried hops (4 of them in the last stage) gave 319 minima and 314 saddles that were kept. Of those, 10 sites and 11 tops were converged at 540 eV and kept, which in r²SCAN at 300 °C have 89% of the defect's time and 95% of the resistance. The main ones are given.", "lowest_sites": [{"site": "O 84 (GaZn2)", "hydrogen": [{"nearest_O_Å": 1.014, "next_O_Å": 1.58, "between_those_O_Å": 2.54, "nearest_O's_metals": "Ga at 1.88 Å (5 O), Zn at 2.05 Å (4 O), Zn at 2.21 Å (5 O)", "Bader_charge_e": 0.62}], "film's_change": {"furthest_move": "O by 0.54 Å", "move_over_0.5_Å": "1 O"}, "over_the_lowest_eV": {"r²SCAN": 0.0, "HSE06": 0.0, "DD-PBE0": 0.0, "HISS": 0.0, "HSE06, relaxed": 0.0}, "share_of_the_defect's_time_in_r²SCAN": {"100 °C": "14%", "400 °C": "7%"}}, {"site": "O 120 (InZn3)", "hydrogen": [{"nearest_O_Å": 1.001, "next_O_Å": 1.71, "between_those_O_Å": 2.71, "nearest_O's_metals": "Zn at 2.00 Å (5 O), Zn at 2.05 Å (4 O), In at 2.21 Å (5 O)", "Bader_charge_e": 0.61}], "film's_change": {"furthest_move": "Zn by 1.18 Å", "move_over_0.5_Å": "2 Zn and 1 O", "bonds_broken": "2 Zn–O", "bonds_made": "2 Zn–O"}, "over_the_lowest_eV": {"r²SCAN": 0.01, "HSE06": 0.04, "DD-PBE0": 0.04, "HISS": 0.06, "HSE06, relaxed": 0.04}, "share_of_the_defect's_time_in_r²SCAN": {"100 °C": "22%", "400 °C": "15%"}}, {"site": "O 161 (InZn2)", "hydrogen": [{"nearest_O_Å": 0.975, "next_O_Å": 2.11, "between_those_O_Å": 3.08, "nearest_O's_metals": "Zn at 2.00 Å (4 O), In at 2.16 Å (5 O)", "Bader_charge_e": 0.58}], "film's_change": {"furthest_move": "Zn by 0.97 Å", "move_over_0.5_Å": "3 Zn and 2 O", "bonds_broken": "3 Zn–O", "bonds_made": "5 Zn–O"}, "over_the_lowest_eV": {"r²SCAN": 0.04, "HSE06": 0.03, "DD-PBE0": 0.03, "HISS": 0.01, "HSE06, relaxed": 0.02}, "share_of_the_defect's_time_in_r²SCAN": {"100 °C": "28%", "400 °C": "32%"}}, {"site": "O 82 (In2GaZn)", "hydrogen": [{"nearest_O_Å": 0.983, "next_O_Å": 1.96, "between_those_O_Å": 2.91, "nearest_O's_metals": "Ga at 2.00 Å (5 O), In at 2.16 Å (4 O), In at 2.33 Å (7 O)", "Bader_charge_e": 0.61}], "film's_change": {"furthest_move": "Zn by 1.15 Å", "move_over_0.5_Å": "3 Zn and 2 O", "bonds_broken": "3 Zn–O", "bonds_made": "2 Zn–O"}, "over_the_lowest_eV": {"r²SCAN": 0.09, "HSE06": 0.09, "DD-PBE0": 0.08, "HISS": 0.0, "HSE06, relaxed": 0.09}, "share_of_the_defect's_time_in_r²SCAN": {"100 °C": "1%", "400 °C": "2%"}, "notes": ["The fit picked this site."]}], "lowest_way_across_in_r²SCAN": {"steps": 17, "sites": "O 81 (InGaZn2), O 135 (InGa), O 84 (GaZn2), O 85 (InGaZn), O 142 (InGaZn), O 73 (In2Ga), O 134 (In2Zn), O 91 (GaZn2), O 81 (InGaZn2)"}, "limiting_steps": [{"step": "the proton moves to another O", "top": "a saddle", "sites": ["InGa3", "In2Ga"], "H_moves_Å": 2.17, "film's_change": {"furthest_move": "O by 0.67 Å", "move_over_0.5_Å": "1 O", "bonds_made": "1 Ga–O and 1 Zn–O"}, "hydrogen": [{"nearest_O_Å": 1.195, "next_O_Å": 1.26, "between_those_O_Å": 2.4, "nearest_O's_metals": "Ga at 1.89 Å (4 O), In at 2.25 Å (5 O), In at 2.43 Å (7 O)", "Bader_charge_e": 0.59}], "atoms_within_3.5_Å_of_the_moving_H_xyz": "H 0.00 0.00 0.00; O -0.13 1.18 -0.08; O 0.61 -1.09 0.19; In 1.33 0.34 1.67; Ga 0.18 1.16 -1.95; Ga 0.76 -1.78 -1.50; O -0.15 -0.57 -2.53; O -0.56 0.80 2.54; In -1.47 2.34 1.30; Zn -1.21 -1.07 2.72; O 3.22 0.29 0.67; O 0.76 -1.53 2.83; O 1.97 1.48 -2.22; Zn -2.83 1.13 -1.68", "imaginary_wavenumber_cm⁻¹": 928, "over_the_lowest_site_eV": {"r²SCAN": 1.14, "HSE06": 1.15, "DD-PBE0": 1.17, "HISS": 1.18, "HSE06, relaxed": 1.15}, "prefactor_from_r²SCAN's_lowest_site_THz": {"100 °C": 5000.0, "200 °C": 2200.0, "300 °C": 1400.0, "400 °C": 1100.0}, "share_of_the_network's_resistance_in_r²SCAN": {"100 °C": "57%", "400 °C": "36%"}, "sets_the_barrier_in": ["HSE06", "DD-PBE0", "HISS", "HSE06, relaxed"]}, {"step": "the proton turns on its O", "top": "a saddle", "sites": ["In2Ga"], "H_moves_Å": 2.7, "film's_change": {"furthest_move": "O by 0.75 Å", "move_over_0.5_Å": "1 O"}, "hydrogen": [{"nearest_O_Å": 0.969, "next_O_Å": 2.39, "between_those_O_Å": 2.97, "nearest_O's_metals": "Ga at 1.92 Å (4 O), In at 2.27 Å (6 O), In at 2.62 Å (6 O)", "Bader_charge_e": 0.56}], "atoms_within_3.5_Å_of_the_moving_H_xyz": "H 0.00 0.00 0.00; O -0.87 0.00 -0.42; Ga -0.62 1.32 -1.80; O 0.09 -0.37 2.36; In -1.48 -1.45 1.21; Zn 1.86 0.19 1.68; O -0.12 -2.97 0.47; O -0.16 2.86 -0.99; O 2.59 -1.37 0.79; O 0.75 0.77 -2.84; O 2.12 2.02 0.84; Zn 1.82 -0.75 -2.48; Ga 0.77 3.22 0.56; O -2.06 2.17 1.75; O 1.28 -2.52 -2.04", "imaginary_wavenumber_cm⁻¹": 429, "over_the_lowest_site_eV": {"r²SCAN": 1.12, "HSE06": 1.21, "DD-PBE0": 1.23, "HISS": 1.32, "HSE06, relaxed": 1.21}, "prefactor_from_r²SCAN's_lowest_site_THz": {"100 °C": 1200.0, "200 °C": 1100.0, "300 °C": 1100.0, "400 °C": 1100.0}, "share_of_the_network's_resistance_in_r²SCAN": {"100 °C": "29%", "400 °C": "28%"}}, {"step": "the proton moves to another O", "top": "a saddle", "sites": ["In3Ga", "In2Ga"], "H_moves_Å": 1.6, "film's_change": {"furthest_move": "O by 0.46 Å"}, "hydrogen": [{"nearest_O_Å": 1.23, "next_O_Å": 1.24, "between_those_O_Å": 2.41, "nearest_O's_metals": "Ga at 1.90 Å (4 O), In at 2.17 Å (6 O), In at 2.28 Å (6 O)", "Bader_charge_e": 0.61}], "atoms_within_3.5_Å_of_the_moving_H_xyz": "H 0.00 0.00 0.00; O -0.03 0.88 0.85; O -0.49 -0.85 -0.76; In -2.10 0.65 -0.08; Ga 0.41 2.43 -0.16; In 0.62 -2.56 -0.05; O -1.17 2.19 -1.14; O 2.36 -1.32 -0.43; In -0.33 -0.15 2.74; O 0.95 -1.77 2.05; O -2.27 -0.89 1.60; O 1.79 1.95 -1.25; Ga -0.75 -1.12 -2.61; Zn 2.88 0.46 -0.86", "imaginary_wavenumber_cm⁻¹": 1044, "over_the_lowest_site_eV": {"r²SCAN": 1.01, "HSE06": 1.13, "DD-PBE0": 1.18, "HISS": 1.37, "HSE06, relaxed": 1.13}, "prefactor_from_r²SCAN's_lowest_site_THz": {"100 °C": 2500.0, "200 °C": 870.0, "300 °C": 470.0, "400 °C": 320.0}, "share_of_the_network's_resistance_in_r²SCAN": {"100 °C": "0%", "400 °C": "14%"}}, {"step": "the proton moves to another O, with its O–H bond whole at the top", "top": "a saddle", "sites": ["GaZn2", "InGaZn2"], "H_moves_Å": 1.5, "film's_change": {"furthest_move": "Zn by 1.37 Å", "move_over_0.5_Å": "1 Zn", "bonds_broken": "1 Zn–O", "bonds_made": "1 Zn–O"}, "hydrogen": [{"nearest_O_Å": 1.003, "next_O_Å": 1.69, "between_those_O_Å": 2.54, "nearest_O's_metals": "Ga at 1.90 Å (4 O), Zn at 2.05 Å (4 O), Zn at 2.07 Å (5 O)", "Bader_charge_e": 0.63}], "atoms_within_3.5_Å_of_the_moving_H_xyz": "H 0.00 0.00 0.00; O 0.46 -0.87 0.19; O 0.03 1.60 0.53; Zn 2.13 0.33 0.37; Zn -0.38 -0.99 2.06; O -2.10 0.45 -1.19; Ga -1.62 1.90 -0.19; Ga 0.20 -2.29 -1.04; O -2.33 -0.88 1.61; O 2.53 0.86 -1.44; O -1.63 -2.34 -1.25; O 0.89 -1.55 -2.59; O -0.36 0.62 3.11; Zn 0.53 2.50 2.14; In -3.23 -1.13 -0.31", "imaginary_wavenumber_cm⁻¹": 102, "over_the_lowest_site_eV": {"r²SCAN": 1.1, "HSE06": 1.11, "DD-PBE0": 1.12, "HISS": 1.17, "HSE06, relaxed": 1.11}, "prefactor_from_r²SCAN's_lowest_site_THz": {"100 °C": 20.0, "200 °C": 19.0, "300 °C": 19.0, "400 °C": 18.0}, "share_of_the_network's_resistance_in_r²SCAN": {"100 °C": "1%", "400 °C": "1%"}, "sets_the_barrier_in": ["r²SCAN"]}], "long-range_barrier_eV": {"r²SCAN": 1.1, "HSE06": 1.15, "DD-PBE0": 1.17, "HISS": 1.18, "HSE06, relaxed": 1.15}, "its_range_across_methods": {"eV": 0.08, "percent_of_their_mean": 7}, "that_barrier_plus_the_lowest_site's_formation_energy_eV": {"r²SCAN": 0.19, "HSE06": 0.39, "DD-PBE0": 0.79, "HISS": 0.71, "HSE06, relaxed": 0.43}, "level_(+1/−1)_between_the_lowest_forms,_with_H⁻_alone_at_−1,_from_the_conduction_edge_eV": {"r²SCAN": 0.92, "HSE06": 0.73, "DD-PBE0": 0.33, "HISS": 0.34, "HSE06, relaxed": 0.69}, "that_level_with_the_lower_of_H⁻_and_a_hydroxyl_beside_two_trapped_electrons_eV": {"r²SCAN": 0.6, "HSE06": 0.45, "DD-PBE0": 0.07, "HISS": 0.12, "HSE06, relaxed": 0.42}, "methods_agree_on_that_one's_sign": true, "diffusivity": {"100 °C": {"log10_of_D_in_cm²/s": {"r²SCAN": -14.6, "HSE06": -14.9, "DD-PBE0": -15.1, "HISS": -15.6, "HSE06, relaxed": -14.9}, "range_in_decades": 0.9, "log10_of_D_at_the_edge": "the same", "proton's_over_deuteron's_in_r²SCAN": 2.6}, "200 °C": {"log10_of_D_in_cm²/s": {"r²SCAN": -11.8, "HSE06": -12.1, "DD-PBE0": -12.2, "HISS": -12.7, "HSE06, relaxed": -12.0}, "range_in_decades": 0.9, "log10_of_D_at_the_edge": "the same", "proton's_over_deuteron's_in_r²SCAN": 2.1}, "300 °C": {"log10_of_D_in_cm²/s": {"r²SCAN": -9.9, "HSE06": -10.2, "HISS": -10.8, "HSE06, relaxed": -10.2}, "range_in_decades": 0.9, "log10_of_D_at_the_edge": "the same", "proton's_over_deuteron's_in_r²SCAN": 1.9}, "400 °C": {"log10_of_D_in_cm²/s": {"r²SCAN": -8.6, "HSE06": -8.9, "DD-PBE0": -9.1, "HISS": -9.5, "HSE06, relaxed": -8.9}, "range_in_decades": 0.9, "log10_of_D_at_the_edge": "the same", "proton's_over_deuteron's_in_r²SCAN": 1.8}}, "Arrhenius_fit_of_D": {"activation_energy_eV": {"r²SCAN": 1.0, "HSE06": 0.99, "DD-PBE0": 1.0, "HISS": 1.01, "HSE06, relaxed": 0.99}, "log10_of_D0_in_cm²/s": {"r²SCAN": -1.1, "HSE06": -1.5, "DD-PBE0": -1.6, "HISS": -1.9, "HSE06, relaxed": -1.5}}, "notes": ["In the search, the defect was undone at 45 minima of charge +1, and the film gained under 0.05 eV at each.", "Of the minima that the fit picked, 1 was converged and kept."], "run_times": ["rough r²SCAN relaxations of a search, in our DFT code, 18 runs (168 atoms): 28 to 94 s each on 8 vCPUs (AMD EPYC, Intel Xeon).", "rough r²SCAN searches for saddles, from guesses or nudged elastic bands, with their descents, in our DFT code, 111 runs (169 atoms): 23 to 161 s each on one H200.", "rough r²SCAN searches for saddles, from guesses or nudged elastic bands, with their descents, in our DFT code, 9 runs (169 atoms): 38 to 86 s each on one H100.", "rough r²SCAN relaxations of a search, in our DFT code, 33 runs (168 atoms): 8 to 19 s each on one H200.", "rough r²SCAN nudged elastic bands with twice the images, and their saddles and descents, in our DFT code (169 atoms): 79 s on one H200.", "rough r²SCAN searches for saddles, from guesses or nudged elastic bands, with their descents, in our DFT code, 4 runs (169 atoms): 90 to 889 s each on 8 vCPUs (AMD EPYC, Intel Xeon).", "r²SCAN relaxation and single point, in our DFT code, 9 runs (169 atoms): 13 to 25 s each on one H200.", "single points in HSE06, DD-PBE0, HISS, with the search for lower states, in our DFT code, 17 runs (169 atoms): 37 to 54 s each on one H200.", "HSE06 relaxation and single point, in our DFT code, 9 runs (169 atoms): 20 to 27 s each on one H200.", "the whole cell's rough r²SCAN force constants, by finite differences, in our DFT code, 17 runs (169 atoms): 119 to 163 s each on one H200.", "r²SCAN saddle search and single point, in our DFT code, 9 runs (169 atoms): 13 to 23 s each on one H200.", "HSE06 saddle search and single point, in our DFT code, 9 runs (169 atoms): 27 to 59 s each on one H200.", "single points in HSE06, DD-PBE0, HISS, with the search for lower states, in our DFT code, 4 runs (169 atoms): 44 to 51 s each on one H100.", "the whole cell's rough r²SCAN force constants, by finite differences, in our DFT code, 4 runs (169 atoms): 134 to 159 s each on one H100.", "the molecule H₂ in each method, in our DFT code (2 atoms): 149 s on 8 vCPUs (AMD EPYC).", "r²SCAN saddle search and single point, in our DFT code, 2 runs (169 atoms): 365 to 376 s each on 8 vCPUs (Intel Xeon).", "HSE06 saddle search and single point, in our DFT code, 2 runs (169 atoms): 39 to 60 s each on one H100.", "r²SCAN relaxation and single point, in our DFT code (169 atoms): 161 s on 8 vCPUs (AMD EPYC).", "HSE06 relaxation and single point, in our DFT code (169 atoms): 23 s on one H100."]}